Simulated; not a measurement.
{"formula": "MnSn2Br6", "space_group": "C2/m", "property": "magnetic ordering temperature, exchange couplings and magnons", "method": {"name": "r²SCAN+U+rVV10 (U = 1.7 eV on Mn) fit to collinear orders' energies, with a classical Monte Carlo", "program": "The DFT code and UppASD 6.0.2", "known_error": "On oxides and fluorides with a U it was mostly too low, and came within a quarter of the measured ordering temperature for 7 of 9 in our first test but only 1 of 11 in a second, where it gave 0.1 to 2 times the measured one, and it was far too high for a ferromagnetic iodide."}, "notes": ["These values belong to the calculated collinear order, which may well not be the real one, and another order would have others.", "The couplings are from the energies of collinear orders, with the relaxed crystal held. 14 runs were made, in cells of up to 36 atoms. The k-meshes have 12 to 27 points.", "The Curie–Weiss temperature is much rougher than an ordering temperature, and can have the wrong sign where couplings compete.", "With the same couplings, quantum spins S would have mean-field and Curie–Weiss temperatures (S + 1)/S times as large as these classical ones.", "With a U the couplings and magnons may still be too strong. Classical spins order too low, which can hide that in the temperature.", "The values leave out spin–orbit coupling.", "The remaining notes are on the crystal's structure and ground state.", "In our tests on five chlorides and bromides, the gap in r²SCAN with a U was up to 1.5 eV too narrow.", "r²SCAN+U+rVV10 can choose the wrong magnetic order, or give one to a crystal that really has none."], "caution": "Some of these results are doubtful; see the notes after them.", "structure": {"cell": {"a": 14.825, "b": 4.095, "c": 8.746, "beta": 88.59}, "sites": [["Mn", "2a", 0, 0, 0], ["Sn", "4i", 0.3817, 0, 0.6286], ["Br", "4i", -0.0354, 0, 0.2959], ["Br", "4i", 0.2472, 0, 0.3183], ["Br", "4i", 0.3793, 0, 0.9526]], "relaxed_in": "r²SCAN+U+rVV10 (U = 1.7 eV on Mn)", "starting_structure": "a calculated one from the Alexandria database"}, "values": {"neel_temperature_K": null}, "ground_state": {"method": "r²SCAN+U+rVV10", "program": "dft", "energy_above_hull_meV_per_atom": 12, "magnetic_order": "antiferromagnetic"}, "notes_on_the_results": {"notes": ["The fit is too poor for any of the figures below to be given as a value. Such a misfit comes from couplings of more than two spins, from orbitals that are filled differently in different orders, or from longer couplings than could be fitted.", "They are fitted to E = −Σ J e·e over pairs of unit vectors, so a positive J favours parallel spins. There are 4 couplings, out to 8.7 Å, which take in those of longer bonds. Of the couplings, 2 are too small to tell from none, and taken as none. The fit misses the energies by 0.12 meV per spin, where those energies span 0.97 meV per spin. The spins are Mn 5.0 μB, by the orders' net moments.", "The chief couplings in meV, each with the first atom's number of such neighbours and how their spins lie: Mn–Mn −0.13 (2 at 8.19 Å, parallel), −0.30 (2 at 8.75 Å, opposed).", "All of one atom's couplings add up to: Mn +0.33 meV. In such a sum each counts as positive where it favours this order. In the model, parallel spins lie 0.60 meV per spin above this order, with the structure held.", "Cooled in UppASD, the model ends in a spiral or canted state, 0.27 meV per spin below this order. That gain is 61.9% of the cooled state's energy. In that state the Mn–Mn pairs at 8.19 Å that are parallel in this order have a mean cosine of −1.00.", "In a classical Monte Carlo (UppASD) the cooled state orders at 1.4 K, against 3.3 K in mean field. That state isn't the collinear order that was calculated. In one direction its order has next to no stiffness, since its layers or chains are hardly coupled or since couplings cancel, and a lone layer or chain of such spins never quite orders. So the Monte Carlo's figure is only an estimate: the temperature at which the order spreads across the finite sample that was simulated, or across one of its layers. Whether and where the real crystal orders would depend on its anisotropy and on quantum fluctuations, which are left out. The Curie–Weiss temperature is −3.4 K for these classical spins.", "The remaining notes are on the crystal's structure and ground state.", "The crystal's relaxation moved far from the starting structure."]}, "run_times": {"this_property": ["r²SCAN+U+rVV10 single point, 12 runs (spin-polarised): from 7 s (18 atoms, 24 k-points) to 27 s (36 atoms, 12 k-points) on 16 vCPUs (Intel Xeon), summing to 2.7 min.", "r²SCAN+U+rVV10 single point, 2 runs (18 atoms, 16 k-points, spin-polarised): 16 to 50 s each on 4 vCPUs (Intel Xeon).", "UppASD, classical Heisenberg Monte Carlo temperature scan with the model's ground state (2 spins and 4 couplings per cell, supercells of some thousands of spins): 54 s on 16 vCPUs (Intel Xeon).", "Together these used 62 vCPU-minutes."]}}